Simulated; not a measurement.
{"formula": "CsBiNb2O7", "space_group": "Pmc2_1", "property": "band gap under pressure", "method": {"name": "r²SCAN, from cells of slightly less and more volume with the shape and atoms relaxed, at 0 K", "program": "dft", "known_error": "In our tests of r²SCAN on nine mostly stiff crystals without moments, the gap's dE/d ln V was on average 1.0 eV from the measured one and its dE/dP 7 meV per GPa, though a soft crystal's error per GPa can be many times that."}, "notes": ["The slopes leave out spin–orbit coupling, which can change them."], "caution": "Some of these results are doubtful; see the notes after them.", "structure": {"cell": {"a": 11.539, "b": 5.417, "c": 5.495}, "sites": [["Cs", "2a", 0, 0.2426, 0], ["Bi", "2b", 0.5, 0.223, 0.0585], ["Nb", "4c", 0.2932, 0.2543, 0.4933], ["O", "2b", 0.5, 0.1773, 0.4547], ["O", "4c", 0.1409, 0.2752, 0.4968], ["O", "4c", 0.3169, 0.0547, 0.1737], ["O", "4c", 0.3409, 0.4664, 0.7626]], "relaxed_in": "r²SCAN", "starting_structure": "a calculated one from the Materials Project"}, "values": {"gap_slope_with_pressure_meV_per_GPa": -13.0, "gap_slope_with_log_volume_eV": 0.8, "least_direct_gap_slope_with_log_volume_eV": -1.02, "hydrostatic_bulk_modulus_GPa": 61.3}, "ground_state": {"method": "r²SCAN", "program": "dft", "energy_above_hull_meV_per_atom": 0, "band_gap_eV": 3.05, "band_gap_with_spin_orbit_eV": 3.04, "magnetic_order": "none"}, "notes_on_the_results": {"notes": ["With 2% less and more volume (steps of 0.02 in ln V), and the shape and atoms relaxed, the pressure changes by +1.30 and −1.15 GPa, which is a bulk modulus of 61.3 GPa. Each 1% of volume changes a by 0.52%, b by 0.22% and c by 0.26%.", "The r²SCAN gap changes by −17 meV when squeezed and by +15 meV when stretched, so dE/d ln V is 0.80 eV and dE/dP is −13.0 meV per GPa.", "The least direct gap changes by +17 meV when squeezed and by −24 meV when stretched, so its dE/d ln V is −1.02 eV and its dE/dP is 16.6 meV per GPa.", "A slope of under 1 eV in the volume is within the method's error, so even its sign is unsure.", "The remaining notes are on the crystal's structure and ground state.", "Without spin–orbit coupling, a wide gap in r²SCAN of an oxide of Bi is typically within about 10% of the measured edge of absorption."]}, "run_times": {"this_property": ["r²SCAN relaxation in a fixed cell, 6 runs (22 atoms, 144 k-points): from 32 s (3 steps) to 64 s (7 steps) on 16 vCPUs (AMD EPYC), summing to 4.5 min.", "r²SCAN single point with band energies, 3 runs (22 atoms, bands at 36 k-points): from 11 s (36 k-points) to 14 s (24 k-points) on 16 vCPUs (AMD EPYC), summing to 38 s.", "Together these used 82 vCPU-minutes."]}}